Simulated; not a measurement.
{"formula": "Hf2Nb2Ru", "space_group": "I4/mmm", "property": "electric field gradients and quadrupole couplings", "method": {"name": "r²SCAN", "program": "dft", "known_error": "In our tests on 74 crystals, 83 quadrupole couplings of various elements lay typically 10% from the measured ones, and within 25% four times in five, though small ones can be far off."}, "notes": ["The gradients are for atoms at rest. Vzz is the tensor's principal value of largest size. A coupling is the size of eQVzz/h, for the isotope's tabulated quadrupole moment Q (Stone, IAEA, INDC(NDS)-0833, 2021).", "Spin–orbit coupling is left out, which can move the gradients at and beside Hf. In our tests it moved some heavy elements' by next to nothing, and Bi's in Bi₂Se₃ by over half."], "caution": "Some of these results are doubtful; see the notes after them.", "structure": {"cell": {"a": 3.295, "c": 16.795}, "sites": [["Hf", "4e", 0, 0, 0.4054], ["Nb", "4e", 0, 0, 0.2059], ["Ru", "2a", 0, 0, 0]], "relaxed_in": "r²SCAN", "starting_structure": "a calculated one from the Alexandria database"}, "values": {"sites": {"Hf": {"Vzz_1e21_V_per_m2": -3.22, "asymmetry": 0.0, "isotope": "177Hf", "quadrupole_coupling_size_MHz": 263, "highest_NQR_line_MHz": 56.3}, "Nb": {"Vzz_1e21_V_per_m2": 4.44, "asymmetry": 0.0, "Vzz_axis": "along c", "isotope": "93Nb", "quadrupole_coupling_size_MHz": 34.3, "highest_NQR_line_MHz": 5.72}, "Ru": {"Vzz_1e21_V_per_m2": -4.71, "asymmetry": 0.0, "isotope": "101Ru", "quadrupole_coupling_size_MHz": 52.4, "highest_NQR_line_MHz": 15.7}}}, "ground_state": {"method": "r²SCAN", "program": "dft", "energy_above_hull_meV_per_atom": 33, "magnetic_order": "none"}, "notes_on_the_results": {"notes": ["By Löwdin's projections, Nb's d orbitals hold 4.45 electrons, and dxy + dx²−y² − (dxz + dyz)/2 − dz² is +0.05, with z along the axis of Vzz. These counts move charge from anions to cations, so they compare only between sites with like neighbours, and to about 0.03 electron. A positive imbalance makes Vzz more positive, but uneven p orbitals, which aren't counted, often outweigh it.", "At Hf and Ru, a coarser mesh of k-points may change the gradient by up to a quarter, or by 0.04 × 10²¹ V/m² where it is small."]}, "run_times": {"this_property": ["r²SCAN single point with electric field gradients (5 atoms, 5,400 k-points): 24 s on 16 vCPUs (Intel Xeon).", "r²SCAN single point with electric field gradients (5 atoms, 2,048 k-points): 22 s on 4 vCPUs (Intel Xeon).", "r²SCAN single point (5 atoms, 1,125 k-points): 16 s on 4 vCPUs (Intel Xeon).", "Together these used 8.9 vCPU-minutes."]}}